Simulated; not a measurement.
{"formula": "CuInSe2", "space_group": "I-42m", "property": "piezoelectric response", "method": {"name": "r²SCAN+rVV10, from the Berry phases and stresses of strained cells, the Born charges and the vibrations at Γ, at 0 K, with the response to a field in r²SCAN", "program": "dft", "known_error": "In our tests of r²SCAN on three crystals like wurtzite, d₃₃ was 2 to 20% from the measured one, and a soft crystal's coefficients, or those whose electrons' and atoms' parts largely cancel, can be much further off."}, "notes": ["The coefficients are the independent ones of one domain, in Voigt's notation, with x along a and y in the plane of a and b. e is for a held strain, and d for a free crystal. Both change sign in the inverted crystal.", "The remaining notes are on the crystal's structure and ground state.", "r²SCAN+rVV10 puts Cu's and Ag's filled d levels too high, so such a compound's gap is typically 0.6 to 1.1 eV too narrow, and can close."], "caution": "Some of these results are doubtful; see the notes after them.", "structure": {"cell": {"a": 5.754, "c": 12.373}, "sites": [["Cu", "4e", 0, 0, 0.1001], ["In", "4d", 0, 0.5, 0.25], ["Se", "8i", 0.2231, 0.2231, 0.3831]], "relaxed_in": "r²SCAN+rVV10", "starting_structure": "a calculated one from the Open Quantum Materials Database"}, "values": {"largest_longitudinal_e_C_per_m2": 0.01, "largest_longitudinal_d_pC_per_N": null, "largest_shear_d_pC_per_N": null, "size_of_hydrostatic_d_pC_per_N": 0.0, "largest_longitudinal_g_mV_m_per_N": null, "largest_thickness_coupling_k2_percent": 0.0, "largest_shear_thickness_coupling_k2_percent": 0.2, "largest_clamped_film_e31f_C_per_m2": 0.05, "largest_harvesting_figure_GPa": 0.03, "e_C_per_m2": {"e14": 0.04, "e36": -0.05}, "d_pC_per_N": null, "elastic_constants_GPa": {"C11": 41.7, "C12": 33.4, "C13": 16.0, "C33": 36.8, "C44": 7.6, "C66": 36.7}}, "ground_state": {"method": "r²SCAN+rVV10", "program": "dft", "energy_above_hull_meV_per_atom": 92, "magnetic_order": "none"}, "notes_on_the_results": {"notes": ["Strain coefficients, for a free crystal, as calculated but too unsure to count: d₁₄ = 4.8 and d₃₆ = −1.4 pC/N.", "The longitudinal e is largest in size along (x, y, z) = (0.58, 0.58, 0.58), at +0.01 C/m². Of that, +0.49 comes from the electrons with the atoms held, and −0.48 from the atoms' shifts, to which the vibration at 185 cm⁻¹ (64% Se and 36% In, by kinetic energy) gives −0.43.", "A plate's most nearly longitudinal thickness vibration has a coupling k² of under 0.1%, however the plate is cut. A shear thickness vibration's k² is up to 0.2%, with the normal along the lattice's [110]. Its motion is along (x, y, z) = (0.00, 0.00, 1.00), with an e of 0.04 C/m² in size and a stiffness at zero field of 7.6 GPa. The static permittivity along that normal is 11.2.", "In a film that its substrate holds in the plane, the transverse coefficient e₃₁,f, which is the charge on its faces for a stretch in the plane, is up to 0.05 C/m² in size, with the film's normal along c. The harvesting figure e₃₁,f²/ε is under 0.1 GPa.", "The strain coefficients d are too unsure to count one by one, since together they would change by more than a quarter with C₁₁, C₂₂, … C₆₆ each 1 GPa stiffer and the vibrations stiffer by their likely error. Most of that change comes from the vibrations, the lowest of which is at 47 cm⁻¹. So stiffened, the largest longitudinal d would be 0.4 pC/N, a plate's largest voltage coefficient g would be 4.7 mV m/N and the largest shear coefficient would be 1.8 pC/N. The crystal isn't polar, so an equal pressure on all sides gives no polarisation.", "No total e here reaches 0.1 C/m², and two programs' values can differ by 0.02 C/m², so e and the figures that follow from it are rough.", "Those oversensitive figures came out as follows: the largest longitudinal d 1.6 pC/N, a plate's largest g 16.5 mV m/N and the largest shear coefficient 4.8 pC/N.", "The remaining notes are on the crystal's structure and ground state.", "The crystal lies 92 meV per atom above another structure of this formula, a measured one (COD 1563481) in space group I-42d."]}, "run_times": {"this_property": ["r²SCAN+rVV10 finite-difference Γ-point phonons with their ground state (8 atoms, 75 k-points): 35 s on 16 vCPUs (AMD EPYC).", "r²SCAN DFPT permittivity and Born charges with their ground state (8 atoms, 75 k-points, further k-points of its own for the field's response): 64 s on 4 vCPUs (AMD EPYC).", "r²SCAN+rVV10 single point with Berry-phase polarisation, 5 runs (8 atoms, 6×6×6 k-mesh): 17 to 38 s each on 4 vCPUs, summing to 2.1 min.", "Together these used 22 vCPU-minutes."]}}